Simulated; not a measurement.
{"material": "amorphous SiO₂/largely crystalline HfO₂ with an oxide layer of Mg", "family": "dipole layers between amorphous silica and largely crystalline hafnia", "design": {"dopant": "Mg", "codopant": null, "share": 50}, "added_cations_1e14_per_cm2": {"Mg": 7.26}, "method": "Learned potentials made this structure. NEP89 quenched the two films, and PET-MAD relaxed them, and then, with every mass set to 25 u, melted the middle of the stack at 5000 K, held it at 3200 K for 4.5 ps, cooled it to 1400 K in 9 ps and then to 100 K, and relaxed it. r²SCAN at 500 eV (PAW, Γ point, dipole correction) then relaxed it for up to 12 steps, towards 0.12 eV/Å. Atoms tagged 0 stayed where the potentials put them, and those tagged 2 moved as one body. A threshold shift is the vacuum step of a blank, which is the same stack with a layer of HfO₂, less this stack's.", "check_against_measurements": "This method missed its check: for six elements, differences between mean shifts were 0.32 V off, where 0.25 was allowed and predicting no change gives 0.44. That supports a large change's direction, and not its size. The other quantities are unchecked.", "limits": "There is no silicon channel, gate metal or fixed charge, and the layer was put at the interface by hand. The potentials have no explicit long-range electrostatics. PET-MAD's energies favour large dipoles more than r²SCAN's do, so it probably exaggerates differences between layers. The slab's free faces can set its gap.", "note": "This is one small glass. Its step scatters by about 0.8 V from glass to glass, so only the mean of many is a prediction. A state's shares are as the DFT code divides it among the atoms, and another division would give other shares.", "caution": "Some of these results are doubtful; see the notes after them.", "zero_of_the_shifts": "The blank only adds HfO₂ to HfO₂, which should shift nothing, yet its vacuum step lies 0.26 ± 0.05 V from that of the stack with no layer, for an unknown cause. So the zero of these shifts is unsure by about that much, and those from the blank were mostly more negative than the measured ones.", "threshold_shift_of_all_cells_V": {"mean": -0.404, "standard_error": 0.085, "cells": 128, "mean_from_the_stack_with_no_layer": -0.139}, "r2SCAN": {"vacuum_step_hafnia_less_silica_eV": -2.898, "slab_gap_eV": 2.933, "highest_filled_state_shares": {"O": 0.96, "Si": 0.02, "Hf": 0.0, "Mg": 0.02}, "lowest_empty_state_shares": {"O": 0.39, "Si": 0.0, "Hf": 0.61, "Mg": 0.0}, "threshold_shift_V": 1.208, "largest_force_left_eV_per_angstrom": 0.093, "dopants": {"Mg": {"effective_coordination_number": 4.01, "oxygen_bond_angstrom": 2.049, "share_of_its_oxygens_on_Si": 0.73, "share_of_its_oxygens_on_Hf": 0.5}}, "Si_O_Si_bridges": 37, "oxygens_on_one_Si": 23, "O_O_bonds": 0}, "structure_from_the_learned_potentials": {"cell_angstrom": [10.5, 10.5, 28.0], "elements": "O O O O O O O O O Si O O Si Si O Si Si Si O O O O O O O Si O O O O O Si O O O O O O O O O O Si Si Si O Si O O O Si O O O Si Si O O Si Si Si O Si O Si Si O O Si O Si Si O Hf O O O O O O O Hf Hf O O O Hf Hf O Hf O O O Hf Hf O Hf O O O Hf O O O O O O Hf O O O O Hf O O Hf O Hf Hf O O O O Hf O Hf O O O O O Hf O Hf Hf O Hf Hf O Hf O Hf O O Mg Mg O O Mg Mg O O Mg O O O O Mg Mg Mg", "tags": "1001000100101011101011011101100011011110001100100000001011101111101100002221211212211121211222111111121212112122211111221221121112222212212221221111111111111111", "positions_angstrom": [[2.283, 2.027, 10.646], [7.977, 2.748, 6.944], [0.426, 9.484, 7.526], [6.056, 0.441, 17.366], [2.584, 2.646, 5.816], [4.185, 0.449, 6.277], [9.515, 9.741, 5.339], [1.459, 5.772, 9.813], [2.039, 4.202, 7.843], [7.746, 1.691, 8.139], [6.537, 2.157, 11.85], [6.371, 1.012, 7.682], [2.622, 0.838, 9.571], [0.568, 9.525, 5.9], [5.956, 6.474, 10.642], [5.339, 5.161, 9.771], [0.992, 5.921, 11.343], [9.56, 9.828, 8.314], [4.362, 0.876, 9.692], [1.297, 8.131, 5.402], [8.46, 5.944, 10.314], [2.18, 9.907, 10.113], [8.597, 4.931, 5.702], [8.053, 8.151, 11.562], [7.632, 2.42, 9.543], [0.551, 10.283, 13.503], [0.085, 3.268, 6.314], [4.07, 8.001, 13.284], [2.389, 6.703, 11.922], [8.351, 9.051, 7.558], [9.152, 0.88, 8.144], [5.559, 10.349, 6.935], [0.974, 1.348, 13.619], [10.496, 7.229, 11.466], [2.138, 6.81, 7.578], [10.126, 9.704, 12.304], [9.678, 9.232, 9.797], [4.592, 0.862, 13.072], [0.613, 4.533, 11.989], [9.245, 4.48, 8.286], [2.243, 1.184, 7.969], [7.773, 6.522, 7.653], [7.424, 6.672, 11.342], [3.234, 6.611, 13.295], [9.147, 3.828, 6.778], [1.614, 5.299, 5.52], [5.355, 1.658, 14.254], [8.038, 7.598, 5.317], [1.598, 0.23, 5.567], [6.657, 4.666, 8.913], [1.607, 3.85, 6.324], [4.051, 5.562, 8.836], [10.165, 6.702, 6.682], [6.602, 9.758, 5.796], [7.667, 1.518, 10.902], [1.216, 6.734, 6.243], [10.172, 9.828, 14.83], [5.537, 3.35, 13.944], [5.398, 10.045, 9.74], [2.69, 1.112, 6.399], [4.857, 4.652, 14.644], [2.164, 10.238, 16.314], [9.628, 8.579, 11.255], [4.89, 9.164, 11.001], [0.183, 2.444, 17.738], [8.066, 5.465, 8.834], [4.98, 4.066, 10.894], [6.901, 0.095, 10.254], [8.619, 6.443, 6.281], [5.19, 9.317, 8.167], [2.451, 5.576, 8.591], [8.099, 9.102, 5.946], [5.338, 3.931, 20.866], [3.868, 7.432, 22.253], [2.572, 2.185, 22.628], [6.706, 5.704, 19.008], [5.015, 9.181, 22.679], [3.744, 1.867, 18.375], [9.146, 1.615, 11.502], [7.867, 3.933, 20.676], [7.367, 5.902, 12.803], [6.454, 5.681, 21.157], [1.204, 2.184, 21.153], [1.956, 9.431, 13.462], [5.978, 5.742, 15.156], [6.861, 3.888, 17.027], [1.205, 9.183, 21.151], [7.55, 6.995, 14.704], [10.266, 2.181, 22.68], [2.766, 8.626, 15.125], [4.196, 7.065, 17.582], [2.573, 9.186, 22.626], [2.571, 5.687, 22.627], [3.868, 0.431, 22.256], [8.231, 3.969, 18.523], [3.744, 9.376, 18.454], [2.686, 3.801, 18.452], [4.608, 9.103, 15.564], [1.673, 2.868, 16.822], [4.589, 4.202, 18.413], [5.367, 9.008, 17.352], [2.618, 7.433, 20.669], [1.275, 7.753, 16.83], [5.013, 5.681, 22.679], [9.969, 3.862, 17.243], [7.822, 5.684, 22.632], [6.72, 2.21, 19.001], [5.382, 2.373, 17.343], [0.088, 3.934, 20.867], [1.317, 9.22, 19.026], [0.089, 7.434, 20.866], [10.266, 9.183, 22.679], [9.119, 7.433, 22.259], [0.425, 0.814, 17.485], [1.259, 2.362, 19.098], [5.561, 5.589, 17.275], [6.723, 9.124, 19.031], [10.431, 9.5, 16.852], [3.867, 3.931, 22.257], [7.868, 0.433, 20.674], [9.294, 8.929, 18.447], [7.824, 2.185, 22.634], [7.869, 7.432, 20.674], [2.37, 0.397, 18.403], [1.762, 5.633, 18.736], [6.455, 2.183, 21.159], [4.162, 4.389, 16.06], [9.234, 5.831, 18.501], [8.574, 10.46, 16.686], [2.618, 0.433, 20.67], [5.34, 0.433, 20.867], [9.12, 0.432, 22.257], [0.089, 0.433, 20.863], [1.203, 5.685, 21.153], [2.474, 7.576, 18.498], [5.014, 2.182, 22.683], [6.456, 9.183, 21.156], [7.835, 0.421, 18.475], [5.342, 7.432, 20.866], [9.118, 3.932, 22.26], [7.824, 9.185, 22.632], [8.06, 7.408, 18.607], [2.615, 3.933, 20.672], [10.265, 5.683, 22.681], [5.471, 9.419, 12.971], [4.452, 2.136, 11.279], [4.104, 5.254, 13.358], [9.194, 2.103, 18.591], [6.438, 4.022, 12.263], [2.263, 1.584, 15.31], [6.783, 7.434, 16.928], [6.787, 1.174, 14.678], [10.46, 5.882, 16.901], [2.382, 6.704, 14.661], [4.324, 1.77, 15.558], [9.191, 6.834, 15.699], [7.121, 8.787, 14.126], [8.124, 10.367, 14.799], [0.508, 2.516, 11.718], [2.962, 8.808, 11.472]]}, "structure_after_r2SCAN": {"cell_angstrom": [10.5, 10.5, 28.0], "elements": "O O O O O O O O O Si O O Si Si O Si Si Si O O O O O O O Si O O O O O Si O O O O O O O O O O Si Si Si O Si O O O Si O O O Si Si O O Si Si Si O Si O Si Si O O Si O Si Si O Hf O O O O O O O Hf Hf O O O Hf Hf O Hf O O O Hf Hf O Hf O O O Hf O O O O O O Hf O O O O Hf O O Hf O Hf Hf O O O O Hf O Hf O O O O O Hf O Hf Hf O Hf Hf O Hf O Hf O O Mg Mg O O Mg Mg O O Mg O O O O Mg Mg Mg", "tags": "1001000100101011101011011101100011011110001100100000001011101111101100002221211212211121211222111111121212112122211111221221121112222212212221221111111111111111", "positions_angstrom": [[2.232, 2.022, 10.625], [7.977, 2.748, 6.944], [0.426, 9.484, 7.526], [5.52, 0.554, 17.252], [2.584, 2.646, 5.816], [4.185, 0.449, 6.277], [9.515, 9.741, 5.339], [1.376, 5.739, 9.754], [2.039, 4.202, 7.843], [7.746, 1.691, 8.139], [6.508, 2.098, 11.878], [6.371, 1.012, 7.682], [2.567, 0.83, 9.554], [0.568, 9.525, 5.9], [5.88, 6.422, 10.675], [5.327, 5.127, 9.756], [0.83, 5.902, 11.252], [9.56, 9.828, 8.314], [4.3, 0.839, 9.678], [1.297, 8.131, 5.402], [8.381, 5.878, 10.362], [2.064, 9.913, 10.07], [8.597, 4.931, 5.702], [7.902, 8.141, 11.489], [7.573, 2.398, 9.548], [0.246, 10.328, 13.447], [0.085, 3.268, 6.314], [3.788, 8.006, 13.21], [2.183, 6.74, 11.816], [8.351, 9.051, 7.558], [9.152, 0.88, 8.144], [5.559, 10.349, 6.935], [0.712, 1.382, 13.5], [10.329, 7.197, 11.409], [2.138, 6.81, 7.578], [9.855, 9.664, 12.29], [9.633, 9.214, 9.78], [4.399, 0.88, 12.918], [0.464, 4.525, 11.93], [9.245, 4.48, 8.286], [2.243, 1.184, 7.969], [7.773, 6.522, 7.653], [7.336, 6.64, 11.365], [2.954, 6.621, 13.22], [9.147, 3.828, 6.778], [1.614, 5.299, 5.52], [5.07, 1.69, 14.134], [8.038, 7.598, 5.317], [1.598, 0.23, 5.567], [6.657, 4.666, 8.913], [1.607, 3.85, 6.324], [4.051, 5.562, 8.836], [10.165, 6.702, 6.682], [6.602, 9.758, 5.796], [7.603, 1.468, 10.887], [1.216, 6.734, 6.243], [9.808, 9.958, 14.76], [5.308, 3.37, 13.792], [5.339, 10.018, 9.729], [2.69, 1.112, 6.399], [4.575, 4.655, 14.446], [1.841, 10.333, 16.199], [9.471, 8.548, 11.208], [4.778, 9.108, 10.948], [-0.343, 2.472, 17.497], [8.066, 5.465, 8.834], [4.968, 4.012, 10.855], [6.828, 0.061, 10.265], [8.619, 6.443, 6.281], [5.19, 9.317, 8.167], [2.451, 5.576, 8.591], [8.099, 9.102, 5.946], [4.754, 4.004, 20.65], [3.284, 7.504, 22.037], [1.989, 2.258, 22.412], [6.142, 5.838, 18.797], [4.431, 9.254, 22.463], [3.211, 1.994, 18.173], [9.091, 1.558, 11.461], [7.284, 4.006, 20.46], [7.283, 5.935, 12.865], [5.871, 5.754, 20.941], [0.62, 2.257, 20.937], [1.631, 9.455, 13.448], [5.598, 5.83, 14.979], [6.368, 4.009, 16.862], [0.621, 9.256, 20.935], [7.204, 7.114, 14.758], [9.682, 2.254, 22.464], [2.417, 8.647, 15.05], [3.648, 7.205, 17.251], [1.99, 9.259, 22.41], [1.988, 5.76, 22.411], [3.284, 0.504, 22.04], [7.702, 4.008, 18.357], [3.248, 9.445, 18.337], [2.113, 3.873, 18.264], [4.253, 9.285, 15.356], [1.167, 2.928, 16.624], [3.976, 4.389, 18.224], [4.863, 9.132, 17.185], [2.034, 7.506, 20.453], [0.864, 7.831, 16.648], [4.429, 5.754, 22.463], [9.47, 3.942, 17.1], [7.239, 5.757, 22.416], [6.187, 2.34, 18.819], [4.859, 2.503, 17.149], [-0.496, 4.007, 20.651], [0.778, 9.297, 18.775], [-0.495, 7.506, 20.65], [9.683, 9.256, 22.463], [8.535, 7.506, 22.043], [-0.114, 0.848, 17.204], [0.687, 2.395, 18.884], [5.024, 5.694, 17.082], [6.184, 9.153, 18.83], [9.881, 9.432, 16.778], [3.283, 4.003, 22.041], [7.284, 0.506, 20.458], [8.753, 9.087, 18.48], [7.24, 2.258, 22.418], [7.286, 7.505, 20.458], [1.856, 0.479, 18.159], [1.164, 5.728, 18.506], [5.872, 2.256, 20.943], [3.856, 4.337, 15.843], [8.7, 5.854, 18.49], [7.996, 10.288, 16.537], [2.034, 0.506, 20.454], [4.756, 0.506, 20.651], [8.537, 0.504, 22.041], [-0.494, 0.506, 20.647], [0.619, 5.757, 20.937], [2.008, 7.68, 18.31], [4.431, 2.255, 22.467], [5.872, 9.255, 20.94], [7.314, 0.456, 18.284], [4.758, 7.505, 20.65], [8.534, 4.005, 22.044], [7.24, 9.258, 22.416], [7.584, 7.488, 18.353], [2.032, 4.006, 20.456], [9.681, 5.756, 22.465], [5.151, 9.434, 12.92], [4.349, 2.141, 11.21], [3.757, 5.225, 13.204], [8.642, 2.124, 18.312], [6.438, 3.967, 12.215], [1.894, 1.665, 15.136], [6.235, 7.52, 16.72], [6.464, 1.244, 14.697], [10.06, 5.94, 17.011], [2.084, 6.704, 14.568], [3.941, 1.821, 15.348], [8.73, 7.292, 16.103], [6.811, 8.8, 14.011], [7.801, 10.436, 14.618], [0.417, 2.497, 11.635], [2.839, 8.715, 11.305]]}, "notes_on_the_results": {"known_limit": "The melt's height was fixed by an assumed volume for each oxide, mostly near its crystal's, so the added thickness largely repeats that input, and says little about which volumes suit a glass. Also, the blank's own HfO₂ opens about two Si–O–Si bridges a cell, and leaves about four more oxygens on one Si, so a gain in bridges against the blank needn't mean that a layer makes any. "}, "run_times": ["melt and quench of 2 cells with the learned potential PET-MAD, 64 runs (160 atoms): 1,959 to 4,689 s each on 4 vCPUs (AMD EPYC, Intel Xeon).", "r²SCAN relaxation, 128 runs (160 atoms): 95 to 532 s each on 16 vCPUs (AMD EPYC, Intel Xeon).", "HSE06 single point, 4 runs (160 atoms): 400 to 609 s each on 16 vCPUs (AMD EPYC, Intel Xeon)."]}